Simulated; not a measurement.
{"formula": "CaSi2B2O8", "space_group": "P-1", "property": "large polarons", "method": {"name": "r²SCAN, by Fröhlich's model and Feynman's solution of it, from the band masses, the Born charges and the vibrations at Γ", "program": "dft", "known_error": "In our tests on six simple semiconductors and halides, the electrons' coupling lay within 20% of the value that follows from measurements in five (listed by Devreese, arXiv:cond-mat/0004497) and was half of it in CuCl (whose measured phonon we took from memory), and holes, edges of d or f bands and compounds of Pb, Bi or Po weren't tested."}, "notes": ["Masses are in electron masses, at the polar phonons' energy from each band edge, and α is the Fröhlich coupling. The model leaves out short-range forces, which can trap a carrier whatever its α.", "Here k is in the reciprocal vectors of the cell that is given.", "The remaining notes are on the crystal's structure and ground state.", "The gap in r²SCAN is typically 20 to 30% too narrow, by our tests."], "caution": "Some of these results are doubtful; see the notes after them.", "values": {"electron_frohlich_coupling": 3.29, "electron_polaron_binding_meV": 289, "electron_polaron_mass_m_e": 2.0, "hole_frohlich_coupling": 6.46, "hole_polaron_binding_meV": null, "hole_polaron_mass_m_e": null, "mean_longitudinal_polar_phonon_meV": 83}, "structure": {"cell": {"a": 5.65, "b": 5.676, "c": 7.011, "alpha": 104.13, "beta": 90.91, "gamma": 95.82}, "sites": [["Ca", "2i", 0.0822, 0.3171, 0.2211], ["Si", "2i", 0.3152, 0.8254, 0.5109], ["Si", "2i", 0.4344, 0.9054, 0.1564], ["B", "2i", 0.0576, 0.2036, 0.7691], ["B", "2i", 0.3829, 0.5268, 0.7759], ["O", "2i", 0.0406, 0.7621, 0.4113], ["O", "2i", 0.1295, 0.8798, 0.109], ["O", "2i", 0.1906, 0.4353, 0.8792], ["O", "2i", 0.2422, 0.0202, 0.7376], ["O", "2i", 0.3014, 0.5797, 0.6021], ["O", "2i", 0.3873, 0.074, 0.3947], ["O", "2i", 0.4276, 0.6434, 0.2571], ["O", "2i", 0.4897, 0.2103, 0.0829]], "relaxed_in": "r²SCAN", "starting_structure": "a calculated one from the Materials Cloud three-dimensional crystals database, as copied in the data set Massive Atomic Diversity"}, "ground_state": {"method": "r²SCAN", "program": "dft", "energy_above_hull_meV_per_atom": 159, "magnetic_order": "none"}, "notes_on_the_results": {"notes": ["ε∞ is 3.19 and ε₀ is 15.9, and 1/ε∞ − 1/ε₀, as a mean over directions, is 0.249. The longitudinal polar modes that screen most lie between 33 and 152 meV. One mean stands for them only roughly.", "Electrons, at the zone-boundary point k = (0.5, 0, −0.5): the conductivity mass is 0.95, and α uses ⟨√m⟩² = 0.97. Summed over the polar modes, α is 3.29, and with a mean phonon of 84 meV the length √(ħ/2mω) is 6.8 Å. The polaron is bound by 289 meV, and its mass is 2.0. Another valley at a point near k = (0, 0.5, 0), 0.12 eV further from the gap, is left out.", "Holes, at the zone-boundary point k = (0.5, −0.5, 0): the conductivity mass is 2.6, and α uses ⟨√m⟩² = 3.4. Summed over the polar modes, α is 6.46, and with a mean phonon of 80 meV the length √(ħ/2mω) is 3.7 Å. The polaron is bound by 590 meV, and its mass is 150. With the band's anisotropy, the coupling is taken to add to the polaron's mass as α = 8.89 would in a round band. By direction and band, the masses run from about 1.3 to 25 or more, so one mass stands for them only roughly. The polaron's binding and mass count as no value, since so strongly coupled a carrier may well trap itself and hop, which a large polaron's model doesn't describe.", "The remaining notes are on the crystal's structure and ground state.", "The crystal lies 159 meV per atom above another structure of this formula, a measured one (COD 9011472) in space group Pnma."]}, "run_times": {"this_property": ["r²SCAN DFPT Γ-point phonons, permittivity and Born charges with their ground state (26 atoms, 48 k-points, further k-points of its own for the field's response): 60 s on 16 vCPUs (AMD EPYC).", "r²SCAN single point with band energies, 6 runs (26 atoms, 48 k-points): from 7 s (bands at 22 k-points) to 14 s (bands at 189 k-points) on 16 vCPUs (AMD EPYC), summing to 58 s.", "Together these used 31 vCPU-minutes."]}}